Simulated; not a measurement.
{"formula": "MgMn2O4", "space_group": "Cm", "property": "Bader charges", "method": {"name": "r²SCAN+U (U = 1.7 eV on Mn), with Bader's analysis of the density", "program": "our DFT code", "known_error": "In our tests on over 100 crystals, our DFT code's and VASP's mean charges of an element differed by 0.01 e in the median, and by about 0.3 e at most, in perchlorates, where our DFT code's match a calculation with all the electrons."}, "notes": ["Sites are numbered by element in the order of the structure's list, and are given only where an element's atoms differ by 0.05 e or more.", "A Bader charge is not an oxidation state: in a salt it's usually smaller, and in an alloy it also counts how the atoms share the space.", "Our own script averages the atoms' charges, and gives any maximum of the density on a bond between two like atoms of a non-metal or metalloid to those atoms.", "The remaining notes are on the crystal's structure and ground state.", "In our tests on oxides, the gap in r²SCAN with a U missed measured ones by 0.5 eV on average, and was about as often too wide as too narrow.", "r²SCAN+U can choose the wrong magnetic order, or give one to a crystal that really has none."], "structure": {"cell": {"a": 10.19, "b": 6.014, "c": 6.002, "beta": 125.16}, "sites": [["Mg", "2a", 0, 0, 0], ["Mg", "2a", 0.3756, 0, 0.6034], ["Mn", "2a", -0.0001, 0, 0.5021], ["Mn", "2a", 0.6223, 0, 0.3965], ["Mn", "4b", 0.2491, 0.2497, 0.0013], ["O", "2a", 0.2278, 0, 0.714], ["O", "2a", 0.2447, 0, 0.2005], ["O", "2a", 0.7564, 0, 0.8075], ["O", "2a", 0.773, 0, 0.2867], ["O", "4b", 0.0136, 0.2249, 0.7494], ["O", "4b", 0.4838, 0.2796, 0.2508]], "relaxed_in": "r²SCAN+U (U = 1.7 eV on Mn)", "starting_structure": "a calculated one from the Alexandria database"}, "values": {"mean_charges_e": {"Mg": 1.75, "Mn": 1.79, "O": -1.33}, "charges_of_unlike_sites_e": {"Mn1": 2.0, "Mn2": 1.53, "Mn3": 1.82, "O1": -1.35, "O2": -1.4, "O3": -1.32, "O4": -1.28, "O5": -1.36, "O6": -1.29}, "mean_basin_volumes_Å3": {"Mg": 4.9, "Mn": 8.6, "O": 13.3}}, "ground_state": {"method": "r²SCAN+U", "program": "our DFT code", "energy_above_hull_meV_per_atom": 18, "magnetic_order": "antiferromagnetic"}, "notes_on_the_results": {"notes": ["The remaining notes are on the crystal's structure and ground state.", "The crystal lies 18 meV per atom above another structure of this formula, a measured one (COD 1528844) in space group I4_1/amd."]}, "run_times": {"this_property": ["Our DFT code, r²SCAN+U single point with Bader charges (28 atoms, 120 k-points, spin-polarised): 81 s on 16 vCPUs (AMD EPYC)."]}}